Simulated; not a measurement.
{"material": "amorphous La₂Hf₂O₇", "defect": "Nb in place of Hf", "method": "These results are calculated by density functional theory, in the hybrid HSE06 unless a key names another functional. The film is modelled by 6 periodic cells, with no surface, which were chosen from 8 for a low energy and a wide gap. First the learned potential PET-MAD-S 1.6 quenched them from the melt at about 80 K/ps, with springs to keep hot anions from pairing. r²SCAN then aged each by keeping whichever of over 100 local disturbances lowered it, and r²SCAN+rVV10 relaxed it to zero stress. Plain r²SCAN then relaxed its atoms once more. Each site is a random Hf atom of a cell. The film only relaxes about the defect, and isn't melted or annealed with it, so an impurity that was there during growth may be bonded otherwise. Our plane-wave PAW DFT code relaxed each charge at fixed volume and spin, first in r²SCAN (500 eV) from distorted starts and from the neighbouring charges' structures, and then in HSE06 (450 eV) from the best of those, at Γ. Spin–orbit coupling and zero-point motion are left out. Charged cells have Kumagai and Oba's correction, and vertical levels that of Gake et al., both in our own code, with the film's dielectric constants from perturbation theory in r²SCAN, at Γ in one to three of its cells.", "known_error": "In our tests, mostly on vacancies, H and main-group guests in oxides and nitrides, a site's thermodynamic level in HSE06 moved by 0.05 eV in VASP at the same structures (root mean square), by 0.2 in a cell four times as large, and by 0.2 with 60% more starts, which moved a mean of six sites by 0.1. Most hardly moved, and a few by 1 eV or more. Those starts moved HSE06's vertical levels by 0.4 eV, and formation energies in both HSE06 and r²SCAN by 0.2, apart from two sites in Si₃N₄. Where we compared them, HSE06's gaps of such cells lay from about 1.5 eV under measured ones (SiO₂ and AlN) to about 1 over (Nb₂O₅), so whether a level near an edge is in a real film's gap isn't settled.", "check_against_measurements": "In HSE06, eleven vertical levels in amorphous oxides were 0.9 eV from measured absorption, photoemission and detrapping energies (root mean square), which misses our bar of 0.6, though an absorption also has the attraction that these leave out. The error in a change was 1.2 eV, against 2.1 for predicting none. HSE06's thermodynamic levels in two silicate glasses failed against redox potentials in melts: under 80% of pairs were in order, and changes were worse than predicting none. A melt compensates each charge and these cells don't, and the errors follow the defect's charge, by about 1 eV for each unit.", "definitions": "A level is the Fermi level at which two relaxed charges are equal in energy, whatever barrier lies between them. A vertical level keeps the atoms of its first charge, and has no attraction between electron and hole. Each method's edges are its own highest filled and lowest empty levels of the same cell with nothing added. They can be tail states, and they and the film's own traps can lie on the miscoordinated atoms that a fast quench leaves. U is the level at which a charge gains an electron less that at which it loses one. It is given only at sites where every carrier is on or beside the defect, and the spin on the Nb changes in both steps with no bond between anions made or broken, so its mean needn't be the difference of the mean levels. A carrier counts as spread if under about half of it lies in a sphere of 15 atoms' volume. So small a cell can't hold a shallow, hydrogen-like state. A state with no unpaired electron is spin-restricted. Each method has its own state of each charge, which is the lowest that it found, except that one with a spread carrier has to be 0.7 eV lower to count, and one with a carrier trapped elsewhere 0.5 eV. Charges that weren't tried can be lower, as the film itself can trap further carriers. A bond is any contact within 0.45 Å of the covalent radii's sum that no third atom bridges at over 80°. Formation energies have the Fermi level at the method's own valence edge, and exchange atoms with bcc Nb and hcp Hf. They leave out what the glass itself gained, where undoing the defect shows a gain. If the Nb held all the change, its formal valence would be the charge plus 4. An atom's spin or share is that in its Voronoi cell.", "charges_tried": ["+1", "0", "−1"], "site": "6 of 6", "place_angstrom": [9.45, 5.46, 1.8], "bonds_of_the_Hf_that_was_there_in_r2scan": "O at 1.88, O at 2.04, O at 2.09, O at 2.10, O at 2.11 Å", "the_host_cells_atoms_by_number_of_bonds_in_r2scan": {"Hf": {"5": 4, "6": 14, "7": 2}, "La": {"6": 4, "7": 9, "8": 5, "9": 2}, "O": {"2": 1, "3": 21, "4": 42, "5": 6}}, "structure_before_relaxing_made_from_the_r2scan_host": {"lattice_angstrom": [[11.973, 0.012, -0.016], [0.012, 11.508, 0.212], [-0.016, 0.212, 11.864]], "positions_angstrom": {"Hf1": [10.9, 8.78, 0.99], "Hf2": [3.92, 0.86, 1.84], "Hf3": [9.27, 10.2, 3.89], "Hf4": [8.65, 1.18, 5.83], "Hf5": [4.25, 6.59, 11.87], "Hf6": [7.17, 8.14, 1.82], "Hf7": [6.09, 4.37, 1.38], "Hf8": [9.15, 7.22, 5.05], "Hf9": [11.03, 8.84, 9.64], "Hf10": [0.16, 7.12, 3.67], "Hf11": [0.61, 10.91, 2.6], "Hf12": [4.72, 2.57, 11.09], "Hf13": [8.32, 10.14, 11.08], "Hf14": [2.32, 0.95, 8.49], "Hf15": [7.51, 0.7, 1.78], "Hf16": [5.43, 7.11, 8.13], "Hf17": [0.5, 5.85, 0.44], "Hf18": [10.63, 4.83, 9.7], "Hf19": [2.55, 6.43, 5.72], "La20": [7.87, 6.75, 10.68], "La21": [3.52, 3.91, 7.59], "La22": [8.17, 9.4, 7.57], "La23": [10.73, 2.1, 3.0], "La24": [4.81, 10.02, 10.86], "La25": [6.11, 0.85, 8.06], "La26": [2.03, 1.14, 5.18], "La27": [2.38, 4.13, 2.82], "La28": [5.77, 9.95, 4.69], "La29": [3.11, 8.36, 2.64], "La30": [7.88, 4.62, 7.47], "La31": [3.19, 9.53, 7.08], "La32": [0.95, 2.59, 11.42], "La33": [10.92, 1.36, 8.3], "La34": [1.48, 6.65, 9.14], "La35": [11.65, 9.63, 6.37], "La36": [8.36, 2.73, 11.12], "La37": [5.54, 2.18, 4.71], "La38": [11.76, 4.17, 5.85], "La39": [5.72, 6.07, 4.36], "O40": [1.28, 5.56, 4.44], "O41": [7.33, 2.75, 6.08], "O42": [3.36, 7.13, 7.6], "O43": [3.71, 10.76, 5.29], "O44": [0.57, 4.78, 10.4], "O45": [0.65, 4.05, 1.26], "O46": [6.18, 4.0, 3.33], "O47": [9.81, 8.0, 6.74], "O48": [10.39, 4.13, 7.82], "O49": [10.37, 5.54, 11.78], "O50": [1.6, 6.52, 2.13], "O51": [5.59, 8.24, 2.98], "O52": [10.62, 2.73, 10.26], "O53": [3.95, 7.62, 4.88], "O54": [0.37, 1.1, 1.44], "O55": [0.27, 11.3, 4.45], "O56": [4.21, 1.91, 6.73], "O57": [7.97, 4.56, 0.73], "O58": [7.68, 6.02, 5.65], "O59": [5.67, 0.47, 2.84], "O60": [3.89, 11.07, 8.88], "O61": [7.95, 8.91, 4.85], "O62": [5.5, 5.18, 7.59], "O63": [4.57, 0.56, 11.78], "O64": [6.98, 10.54, 9.57], "O65": [6.76, 0.09, 5.89], "O66": [8.96, 8.67, 9.75], "O67": [10.04, 4.19, 3.05], "O68": [8.24, 6.74, 2.93], "O69": [0.88, 0.83, 9.75], "O70": [9.0, 8.17, 0.66], "O71": [8.63, 1.03, 7.84], "O72": [10.56, 8.61, 4.11], "O73": [3.9, 8.3, 0.52], "O74": [3.51, 2.04, 3.46], "O75": [5.0, 4.6, 11.41], "O76": [1.57, 5.28, 7.17], "O77": [6.25, 2.41, 9.78], "O78": [0.03, 8.04, 11.41], "O79": [7.87, 0.39, 11.73], "O80": [1.45, 2.37, 7.29], "O81": [3.27, 2.47, 9.64], "O82": [7.38, 6.99, 8.41], "O83": [0.79, 8.71, 8.48], "O84": [0.81, 2.84, 4.17], "O85": [2.38, 6.3, 11.37], "O86": [0.66, 8.92, 2.25], "O87": [4.34, 5.53, 1.93], "O88": [7.73, 10.12, 2.48], "O89": [8.55, 4.74, 9.77], "O90": [3.21, 2.45, 0.76], "O91": [10.98, 6.78, 9.23], "O92": [10.46, 10.18, 11.24], "O93": [8.55, 0.73, 3.67], "O94": [9.59, 10.79, 5.82], "O95": [1.53, 11.2, 7.26], "O96": [5.04, 7.38, 10.07], "O97": [10.53, 10.5, 2.21], "O98": [6.37, 6.52, 0.77], "O99": [2.69, 10.86, 2.4], "O100": [8.95, 1.99, 1.43], "O101": [11.03, 6.82, 1.89], "O102": [10.78, 6.1, 4.76], "O103": [10.59, 10.38, 8.38], "O104": [6.18, 2.34, 0.9], "O105": [5.63, 8.85, 7.11], "O106": [10.41, 2.08, 5.74], "O107": [6.72, 9.26, 11.9], "O108": [1.3, 8.08, 5.16], "O109": [3.8, 4.85, 5.26], "Nb110": [9.45, 5.46, 1.8]}}, "gap_in_hse06_ev": 5.37, "gap_in_r2scan_ev": 4.3, "levels": [{"charges": "+1/0", "above_valence_edge_in_hse06_ev": 3.99, "below_conduction_edge_in_hse06_ev": 1.38, "above_valence_edge_in_r2scan_ev": 3.32}, {"charges": "0/−1", "above_valence_edge_in_hse06_ev": 4.93, "below_conduction_edge_in_hse06_ev": 0.43, "above_valence_edge_in_r2scan_ev": 4.07}], "vertical_levels": [{"from_charge": "+1", "to_charge": "0", "above_valence_edge_in_hse06_ev": 5.1, "below_conduction_edge_in_hse06_ev": 0.27}, {"from_charge": "0", "to_charge": "+1", "above_valence_edge_in_hse06_ev": 2.78, "below_conduction_edge_in_hse06_ev": 2.58}, {"from_charge": "−1", "to_charge": "0", "above_valence_edge_in_hse06_ev": 3.21, "below_conduction_edge_in_hse06_ev": 2.15}], "u_by_charge_in_hse06_ev": {"0": 0.94}, "states_in_hse06": [{"charge": "+1", "unpaired_electrons": 0, "lowest_of_the_charges_tried_at_fermi_levels": "below 3.99 eV", "formation_energy_in_r2scan_ev": -0.43, "correction_included_in_hse06_ev": 0.0, "bonds_of_the_added_Nb": "O at 1.75, O at 1.93, O at 1.97, O at 1.99, O at 2.03 Å", "unpaired_electrons_tried_in_either_method": [0], "starts": {"HSE06": 1, "r²SCAN": 7}, "largest_force_ev_per_angstrom": 0.042, "relaxed_positions_of_atoms_that_moved_over_0.15_angstrom": {"O67": [10.01, 4.29, 2.83], "O106": [10.34, 2.16, 5.61]}}, {"charge": "0", "unpaired_electrons": 1, "carriers": "on or beside the defect", "lowest_of_the_charges_tried_at_fermi_levels": "above 3.99 eV and below 4.93 eV", "formation_energy_in_r2scan_ev": 2.89, "bonds_of_the_added_Nb": "O at 1.77, O at 2.05, O at 2.06, O at 2.08, O at 2.14 Å", "atoms_with_most_spin": [{"atom": "Nb110", "spin": 0.76}], "unpaired_electrons_tried_in_either_method": [1], "starts": {"HSE06": 1, "r²SCAN": 9}, "largest_force_ev_per_angstrom": 0.016, "relaxed_positions_of_atoms_that_moved_over_0.15_angstrom": {"O67": [9.9, 4.21, 2.96]}}, {"charge": "−1", "unpaired_electrons": 0, "carriers": "on or beside the defect", "lowest_of_the_charges_tried_at_fermi_levels": "above 4.93 eV", "formation_energy_in_r2scan_ev": 6.95, "correction_included_in_hse06_ev": 0.15, "bonds_of_the_added_Nb": "O at 1.76, O at 2.05, O at 2.11, O at 2.12, O at 2.16 Å", "other_minima": [{"uncorrected_energy_over_this_in_hse06_ev": -0.27, "unpaired_electrons": 2, "carriers": "some trapped elsewhere in the film"}], "unpaired_electrons_tried_in_either_method": [0, 2], "starts": {"HSE06": 2, "r²SCAN": 12}, "largest_force_ev_per_angstrom": 0.038, "relaxed_positions_of_atoms_that_moved_over_0.15_angstrom": {"Hf6": [7.2, 7.99, 1.78], "Hf7": [6.19, 4.49, 1.39], "La23": [10.7, 2.26, 2.98], "O46": [6.0, 3.9, 3.31], "O57": [8.0, 4.55, 0.51], "O61": [8.0, 8.98, 5.02], "O67": [9.57, 4.34, 2.94], "O68": [8.67, 7.24, 3.03], "O70": [8.97, 8.07, 0.53], "O72": [10.68, 8.68, 4.28], "O96": [4.86, 7.46, 9.98], "O98": [6.32, 6.59, 0.48], "O106": [10.28, 2.29, 5.49], "Nb110": [9.26, 5.6, 1.75]}}]}